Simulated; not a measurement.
{"film": "amorphous In–Ga–Zn oxide (In:Ga:Zn = 1:1:4)", "defect": "an oxygen vacancy", "series": "Oxygen vacancies in amorphous In–Ga–Zn oxide (In:Ga:Zn = 1:1:4), from site to site", "method": "Plane-wave PAW DFT in our DFT code, at the one k-point (¼, ¼, ¼) and at the film's own fixed lattice. r²SCAN found the structures, with the middle of a smooth cutoff at 330 eV in the searches and then at 540 eV. HSE06, DD-PBE0 and HISS are single points at those structures, at 510 eV. DD-PBE0 has 1/ε∞ = 0.272 of exact exchange, by the film's calculated ε∞, and HISS is a double range-separated hybrid. An even number of electrons was relaxed without spin, and then tested for a lower magnetic state in r²SCAN, but in the hybrids only at saddles with a narrow gap. \"HSE06, relaxed\" is no single point, but has each structure converged again in HSE06. At each charge DFT relaxed starting structures about the site, and for a full shell that stayed there a learned potential proposed more. The lowest form at the site was taken, which needn't be the lowest in the cell. Where hops were searched, it then settled, step by step, into any lower minimum that it reaches with its electrons kept, either over less than 0.2 eV or, if that minimum is no hop away, by a way no higher than its lowest hop. Values are for the settled form unless they say otherwise. A vacancy lies at that O site of the perfect film which is left over when all O are matched to those by the least movement, so it can move while trapped electrons stay on some of the same metals. An ionised one often settles at another site, and its main level then includes that move. Annealing, which wasn't done, would let an ionised one find lower sites and the glass close up further about it, and so raise its levels. A formation energy has the Fermi level at the conduction edge, counts O from ½O₂ and H from ½H₂ at rest, and has Kumagai and Oba's correction for a charge's images. A level (q/q′) is the Fermi level at which those charges tie. Levels are counted from the same method's conduction edge in the perfect cell, with its atoms at rest, so a negative one is in the gap and a positive one in the band. That edge is at Γ, from a 2×2×2 mesh. Electrons that spread over more than a quarter of the atoms are the band's, and give no value. Atoms' shares and charges, lengths and harmonic wavenumbers are r²SCAN's. A free energy adds the ideal gas and three modes for each atom that comes or goes, and no other change in the film's vibrations or edges. To see whether the glass itself had relaxed, each full shell's form was undone, with any missing O put back in the best of up to 25 holes. A form one hop away wasn't, and may include such a gain. It's the end of one of the lowest few hops, and others may end lower. In, Ga and Zn count as bonded to O within 2.65, 2.35 and 2.5 Å, and to H within 2.45, 2.2 and 2.25. A bond to O is broken or made if it passes that by 0.15 Å on both sides. Coordinates are in Å from the O, the vacant site, the H or the middle of two H.", "film's_making": "The film is modelled by 6 cubic, periodic and stoichiometric cells of 156 atoms, with no surface and no hydrogen of their own. A learned potential cooled each from a melt, at 10 K/ps from 1,900 to 700 K, at no pressure. 2 more of this film's cells were dropped for beginning to crystallise. r²SCAN relaxed the cells to zero pressure, though a cube keeps a shear stress of about 1 GPa, and aged them: it put a vacancy (neutral, and +2) or a proton at each O, or a hydride beside each metal atom, relaxed, undid that and relaxed again, and kept any form that was over 0.04 eV lower with no O–O or metal–metal bond. A wider search can still find lower ones. A sputtered or ALD film isn't made so, and its structure may differ.", "known_errors": "At 34 sites r²SCAN's search was repeated with twice the effort and another seed. Of their 60 forms, 49 kept their energy within 0.05 eV. Seven came out lower, by up to 0.4 eV (about 30% of r²SCAN's gap), and four higher, by up to 0.75. Forms in five compositions were relaxed again in cells eight times as large, in r²SCAN at the lower cutoff and with no new search. Some bare vacancies then gave their electrons to the band, and fell by 0.4 to 1.5 eV (30% of r²SCAN's gap or more), so the small cell can hold forms that a film wouldn't. They were all three neutral ones whose filled level lay within 0.3 eV of the conduction edge, three of 13 from there to 0.7, and seven of nine at +1 within 0.6, but none of 13 deeper forms. With electrons kept at the defect, 39 levels moved by 0.05 eV (root mean square; 4% of that gap), and 81 formation energies by 0.06, but 20 others, in which more than five atoms move over 0.5 Å, by 0.18 (15%). At the same structures, 16 r²SCAN levels differed in VASP by 0.04 eV, and 40 formation energies by 0.07 (root mean squares; 3 and 5% of the gap). From each method's conduction edge, 29 levels lay on average 0.57 eV higher in r²SCAN than in the RPA with G₀W₀'s edge, and 0.40 higher in HSE06 (19 and 14% of G₀W₀'s gap). DD-PBE0's and HISS's differed from the RPA's by 2 and 5% of it (root mean squares), though their gaps are 17% wider. Where the ionised vacancy barely stays at its site, how far it settles depends on the search. ", "lab_check": "We found no measured thermodynamic level or formation energy of this defect in an amorphous film, so those and their trends with composition are unchecked. In crystalline ZnO, each method makes the vacancy deep, with no stable +1 charge, as is observed. Its filled level's depth there was 32% (1.0 eV) less than its absorption peak's energy in HSE06, which misses our bar of 0.8 eV, and 9 to 11% less in DD-PBE0 and HISS. With no bar set, 53 neutral vacancies' filled levels in amorphous InGaZnO₄ were compared with the mean optical depths of states in two sorts of transistor, which were put down to vacancies only by comparison with DFT. On average HSE06's were 17 and 31% too shallow, DD-PBE0's 36 and 13% too deep, and HISS's within 15%. HSE06's gap of amorphous InGaZnO₄ is 21% under measured ones, and DD-PBE0's and HISS's are 8 to 9% over.", "cell": {"atoms": "In12 Ga12 Zn48 O84", "side_Å": 12.55, "film's_density_g/cm³": 5.7}, "site": "cell 5, site 98 (InZn3), an O that was chosen at random, apart from its cell's others", "that_O_in_the_perfect_film": {"its_metals_(and_how_many_O_each_has)": "Zn at 1.87 Å (4 O), Zn at 1.92 Å (4 O), Zn at 1.93 Å (4 O), In at 2.24 Å (6 O)", "Bader_charge_e": -1.29, "electron's_potential_energy_over_the_mean_at_O_eV": -0.01, "atoms_within_3.5_Å_xyz": "O 0.00 0.00 0.00; Zn -0.78 0.62 1.58; Zn -1.11 -1.09 -1.12; Zn 0.74 1.38 -1.12; In 0.99 -1.87 0.75; O -0.24 -1.24 2.42; O -0.47 -2.79 -0.48; O 2.17 2.07 -0.06; O -2.53 0.16 -1.62; O -0.68 2.09 -2.23; O 0.59 1.76 2.62; O 2.34 -1.98 -1.03; O 2.70 -0.95 1.54; O -0.26 -1.25 -3.01; O 2.10 0.68 -2.41"}, "cell's_gap_eV": {"r²SCAN": 1.16, "HSE06": 2.33, "DD-PBE0": 3.24, "HISS": 3.21, "HSE06, relaxed": 2.36}, "calculated_static_permittivity_in_the_correction": 12.2, "charges": [{"charge": "+2", "starting_structures": "28, of which 8 went to another place or bonding", "film's_change": {"furthest_move": "O by 1.48 Å", "move_over_0.5_Å": "1 O and 3 Zn", "bonds_broken": "5 Zn–O", "bonds_made": "2 Zn–O"}, "atoms_within_3.5_Å_xyz": "Zn -1.04 0.68 1.34; O -1.72 0.57 -0.47; Zn -1.15 -1.10 -1.20; Zn 0.75 1.47 -1.38; O -0.39 -1.10 2.13; In 1.05 -2.03 0.84; O 2.04 1.62 -0.06; O -0.37 -2.71 -0.46; O 0.40 1.72 2.40; O 2.32 -1.82 -0.91; O -0.15 -1.20 -3.00; O 2.62 -0.98 1.69; O -0.59 2.01 -2.56; O 2.19 0.71 -2.56; Ga 2.10 2.17 1.70", "formation_energy_eV": {"r²SCAN": 3.7, "HSE06": 4.06, "DD-PBE0": 4.9, "HISS": 5.22, "HSE06, relaxed": 4.12}, "of_which_the_images'_correction_in_r²SCAN_eV": 0.4, "a_lower_form_one_hop_away": {"hop": "the vacancy moves", "barrier_in_r²SCAN_eV": 0.79, "formation_energy_eV": {"r²SCAN": 2.82, "HSE06": 3.12, "DD-PBE0": 3.95, "HISS": 4.17, "HSE06, relaxed": 3.16}}}, {"charge": "+1", "starting_structures": "4, of which 1 gave electrons to the conduction band", "trapped_electrons": {"of_the_highest_filled_level": "Zn with 3 O has 18% (and gains 0.27 e), Zn with 3 O has 12% (and gains 0.22 e), Zn with 3 O has 11% (and gains 0.24 e)", "closest_of_those_metals": "Zn–Zn at 2.76 Å, against 3.09 in the perfect film"}, "film's_change": {"furthest_move": "Zn by 0.76 Å", "move_over_0.5_Å": "1 Zn and 2 O", "bonds_broken": "1 Zn–O", "bonds_made": "1 Zn–O"}, "trapped_electrons'_Kohn–Sham_level_eV": {"r²SCAN": -0.8, "HSE06": -1.5, "DD-PBE0": -2.35, "HISS": -2.11, "HSE06, relaxed": -1.4}, "formation_energy_eV": {"r²SCAN": 3.83, "HSE06": 3.99, "DD-PBE0": 4.46, "HISS": 4.94, "HSE06, relaxed": 4.01}, "of_which_the_images'_correction_in_r²SCAN_eV": 0.12}, {"charge": "0", "starting_structures": "32, of which 5 gave electrons to the conduction band", "trapped_electrons": {"of_the_highest_filled_level": "Zn with 3 O has 14% (and gains 0.46 e), Zn with 3 O has 12% (and gains 0.42 e), Zn with 3 O has 12% (and gains 0.33 e)", "closest_of_those_metals": "Zn–Zn at 2.51 Å, against 3.09 in the perfect film"}, "film's_change": {"furthest_move": "Zn by 0.42 Å"}, "atoms_within_3.5_Å_xyz": "Zn -0.92 -0.78 -0.90; Zn -0.67 0.63 1.28; Zn 0.61 1.21 -0.94; In 1.03 -2.03 0.79; O -0.27 -1.19 2.29; O -0.49 -2.67 -0.49; O 2.11 1.97 -0.04; O -2.52 0.16 -1.58; O -0.66 2.08 -2.19; O 0.57 1.73 2.54; O 1.99 0.65 -2.34; O -0.28 -1.20 -2.92; O 2.32 -1.99 -1.01; O 2.66 -0.98 1.54", "trapped_electrons'_Kohn–Sham_level_eV": {"r²SCAN": -0.83, "HSE06": -1.58, "DD-PBE0": -2.42, "HISS": -2.17, "HSE06, relaxed": -1.55}, "formation_energy_eV": {"r²SCAN": 3.25, "HSE06": 3.08, "DD-PBE0": 3.15, "HISS": 3.6, "HSE06, relaxed": 3.08}}], "level_(+2/0)_from_the_conduction_edge_eV": {"r²SCAN": -0.22, "HSE06": -0.49, "DD-PBE0": -0.88, "HISS": -0.81, "HSE06, relaxed": -0.52}, "that_level_with_the_lower_forms_one_hop_away_eV": {"r²SCAN": 0.21, "HSE06": -0.02, "DD-PBE0": -0.4, "HISS": -0.28, "HSE06, relaxed": -0.04}, "stable_charge_at_the_conduction_edge,_before_any_hop": {"r²SCAN": "0", "HSE06": "0", "DD-PBE0": "0", "HISS": "0", "HSE06, relaxed": "0"}, "those_methods_agree_on_it": true, "levels_with_every_charge_at_the_chosen_site_eV": {"(+2/+1)": {"r²SCAN": 0.13, "HSE06": -0.07, "DD-PBE0": -0.44, "HISS": -0.28, "HSE06, relaxed": -0.12}, "(+1/0)": {"r²SCAN": -0.58, "HSE06": -0.9, "DD-PBE0": -1.31, "HISS": -1.34, "HSE06, relaxed": -0.93}}, "correlation_energy_U_there,_the_second_electron's_level_less_the_first's_eV": {"r²SCAN": -0.72, "HSE06": -0.84, "DD-PBE0": -0.87, "HISS": -1.06, "HSE06, relaxed": -0.81}, "repeats": [{"method": "Exact exchange with RPA correlation in our DFT code, on r²SCAN's orbitals, with a screening cutoff of 200 eV and at the same k-point and structures. The program warns of so coarse a mesh, but in one InGaZnO₄ cell a 2×2×2 one moved a level and two barriers by under 0.01 eV (about 1% of a barrier). The gap and the edge are G₀W₀'s, on r²SCAN, with a 2×2×2 mesh and a screening cutoff of 100 eV, and the images' correction is r²SCAN's.", "cell's_gap_eV": 2.8, "level_(+2/0)_from_the_conduction_edge_eV": -0.8}], "notes": ["At charge +1, the program warns of unconfirmed_state in HSE06 and DD-PBE0.", "In r²SCAN, the other charge is the stable one after that hop."], "note_on_the_runs": "A run of rough relaxations has up to four, with the time of all and the steps of the longest.", "run_times": ["rough r²SCAN relaxations of a search, in our DFT code, 28 runs (155 to 156 atoms): 44 to 516 s each on 8 vCPUs (AMD EPYC, Intel Xeon).", "relaxations with a learned potential, and not DFT, 2 runs (155 atoms): 3 to 5 s each on one shared H100.", "r²SCAN relaxation and single point, in our DFT code, 3 runs (155 atoms): 200 to 501 s each on 8 vCPUs (AMD EPYC).", "single points in HSE06, DD-PBE0, HISS, with the search for lower states, in our DFT code, 4 runs (155 to 156 atoms): 36 to 146 s each on one H200.", "HSE06 relaxation and single point, in our DFT code, 4 runs (155 to 156 atoms): 18 to 64 s each on one H200.", "rough r²SCAN relaxations of a search, in our DFT code (155 atoms): 154 s on 4 vCPUs (AMD EPYC).", "the molecule O₂ in each method, in our DFT code (2 atoms): 50 s on one H200.", "r²SCAN force constants by finite differences, in our DFT code (156 atoms): 230 s on 8 vCPUs (AMD EPYC).", "single point with r²SCAN, then GW, in our DFT code (156 atoms): 33 s on one H200.", "single point with r²SCAN, then the RPA, in our DFT code, 2 runs (155 atoms): 71 to 81 s each on one H200.", "r²SCAN relaxation and single point, in our DFT code (156 atoms): 14 s on one H200.", "single points in r²SCAN, HSE06, DD-PBE0, HISS, with the search for lower states, in our DFT code (156 atoms): 105 s on one H200.", "single points in HSE06, with the search for lower states, in our DFT code (156 atoms): 33 s on one H200."]}